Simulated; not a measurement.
{"formula": "Rb2SrNpO4", "space_group": "P2/m", "property": "band gap", "method": {"name": "HSE06, without phonons or spin–orbit coupling", "program": "dft", "known_error": "We have no test on such magnets, and in our tests on four magnetic dioxides of actinides HSE06 missed the measured gap by 0.3 eV on average."}, "notes": ["Spin–orbit coupling, which is left out, splits a partly filled f shell, and may change this gap markedly.", "The remaining notes are on the crystal's structure and ground state.", "A partly filled 5f shell has several states in r²SCAN, and a calculation can end in one that is up to 0.1 eV per atom above the lowest, with another gap and another ranking of the magnetic orders.", "The ground state's moments on neptunium are the spins alone, without the orbital moments that spin–orbit coupling brings. The real moments on neptunium, and their order, may be quite different, or they may vanish.", "r²SCAN puts the filled 5f levels of neptunium too high and the empty ones too low, so the real gap may be much wider than r²SCAN's, as it was by 1.5 to 2 eV in our tests of three dioxides.", "r²SCAN can choose the wrong magnetic order, or give one to a crystal that really has none."], "caution": "Some of these results are doubtful; see the notes after them.", "values": {"band_gap_eV": 3.1, "gap_type": "direct", "valence_top_at": "Γ", "conduction_bottom_at": "Γ", "least_direct_gap_eV": 3.1, "band_gap_with_spin_orbit_eV": null}, "structure": {"cell": {"a": 6.329, "b": 3.637, "c": 6.836, "beta": 108.2}, "sites": [["Rb", "1a", 0, 0, 0], ["Rb", "1e", 0.5, 0.5, 0], ["Sr", "1f", 0, 0.5, 0.5], ["Np", "1g", 0.5, 0, 0.5], ["O", "2m", 0.2657, 0, 0.6775], ["O", "2n", 0.2938, 0.5, 0.3184]], "relaxed_in": "r²SCAN", "starting_structure": "a calculated one from the Alexandria database"}, "ground_state": {"method": "r²SCAN", "program": "dft", "energy_above_hull_meV_per_atom": 4, "band_gap_eV": 1.22, "band_gap_with_spin_orbit_eV": 0.93, "magnetic_order": "ferromagnetic", "kind_of_order_is_decided_in_this_method": false}, "notes_on_the_results": {"notes": ["Both edges belong to the majority spin.", "HSE06's state is the lower of two that were found with the d or f orbitals filled differently, by 8 meV per atom.", "HSE06 with spin–orbit coupling isn't set up here for magnets. The change that the coupling makes in r²SCAN would leave a gap of 2.81 eV, but what it does to this partly filled shell there needn't hold in HSE06.", "The remaining notes are on the crystal's structure and ground state.", "The magnetic order is undecided, since the lowest states are too close to rank with confidence."]}, "run_times": {"this_property": ["HSE06 single point with band energies, 2 runs (8 atoms, 50 k-points, bands at 8 k-points, spin-polarised): 2.2 to 3.0 min each on 16 vCPUs (Intel Xeon).", "PBEsol+U single point, 2 runs (8 atoms, 16 k-points, spin-polarised): 6 to 56 s each on 4 vCPUs.", "PBEsol+U search for the lowest filling of the orbitals (8 atoms, 16 k-points, spin-polarised, light settings): 52 s on 4 vCPUs (AMD EPYC).", "Together these used 90 vCPU-minutes."]}}